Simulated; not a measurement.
{"formula": "LaBiSe3", "space_group": "P2_1/m", "property": "effective masses", "method": {"name": "r²SCAN+rVV10 without spin–orbit coupling or phonons, as the bare bands' conductivity masses, averaged over each edge's carriers at 300 K", "program": "The DFT code and BoltzTraP2 26.3.1"}, "notes": ["A carrier's mass is the harmonic mean over directions.", "The distance to the next band is the least at one k-point, among the states within 0.1 eV of the edge.", "Spin–orbit coupling on its heavy atoms can change the masses markedly.", "Coordinates of k are in the reciprocal axes of the conventional cell.", "The remaining notes are on the crystal's structure and ground state.", "Without spin–orbit coupling, the gap in r²SCAN+rVV10 of a compound of Pb, Bi or Po can be far wider than the real one, as it is in PbTe and Bi₂Te₃.", "With spin–orbit coupling a gap in r²SCAN+rVV10 is usually too narrow, so it needn't be nearer the real one than the gap without."], "caution": "Some of these results are doubtful; see the notes after them.", "values": {"electron_mass_mₑ": 0.55, "electron_masses_by_direction_mₑ": {"along b": 0.34, "at 11° from a": 0.58, "at 11° from the normal to the ab plane": 1.3}, "electron_density_of_states_mass_mₑ": 1.1, "effective_density_of_conduction_states_at_300_K_per_cm3": 2.9e+19, "conduction_bottom_at": "zone-boundary point k = (0.5, 0, 0)", "distance_to_the_next_conduction_band_eV": 0.37, "hole_mass_mₑ": 1.0, "hole_masses_by_direction_mₑ": {"at 15° from c": 0.63, "along b": 0.94, "at 15° from the normal to the bc plane": 4.0}, "hole_density_of_states_mass_mₑ": 2.6, "effective_density_of_valence_states_at_300_K_per_cm3": 1e+20, "valence_top_at": "Γ", "distance_to_the_next_valence_band_eV": 0.5}, "structure": {"cell": {"a": 8.231, "b": 4.204, "c": 8.463, "beta": 93.28}, "sites": [["La", "2e", 0.1234, 0.25, 0.2831], ["Bi", "2e", 0.6529, 0.25, 0.1642], ["Se", "2e", 0.1173, 0.25, 0.899], ["Se", "2e", 0.611, 0.25, 0.821], ["Se", "2e", 0.8148, 0.25, 0.4718]], "relaxed_in": "r²SCAN+rVV10", "starting_structure": "a calculated one from the Alexandria database"}, "ground_state": {"method": "r²SCAN+rVV10", "program": "dft", "energy_above_hull_meV_per_atom": 43, "magnetic_order": "none"}, "notes_on_the_results": {"notes": ["The valence band comes within 0.02 eV of its top at the zone-boundary point k = (0.5, 0, 0) too.", "The remaining notes are on the crystal's structure and ground state.", "Another structure of this formula, one from Alexandria in space group Pnma, lies 22 meV per atom below the crystal."], "on_the_method": {"known_error": "Spin–orbit coupling takes much of this crystal's gap, so these masses can be far off, which our tests don't cover."}}, "run_times": {"this_property": ["r²SCAN+rVV10 single point with band energies, 6 runs (10 atoms, 36 k-points): from 9 s (bands at 59 k-points) to 28 s (bands at 320 k-points) on 16 vCPUs (AMD EPYC), summing to 1.7 min.", "r²SCAN+rVV10 single point with band energies (10 atoms, 36 k-points, bands at 1 k-point): 12 s on 4 vCPUs (AMD EPYC).", "BoltzTraP2, band interpolation and Boltzmann transport (10 atoms, 4 bands, 778 irreducible k-points): 28 s on 4 vCPUs (AMD EPYC).", "Together these used 30 vCPU-minutes."]}}